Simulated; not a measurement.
{"title": "Diffusion of Au through W₂C, by W vacancies", "series": ["Au in conducting carbides, on a metal's site", "Guests in W₂C, on the W site"], "method": "Plane-wave PAW DFT in our DFT code, in a neutral periodic cell of the ideal crystal, of fixed size, at 0 K, with no zero-point energy or spin–orbit coupling. The learned potential PET-OMat-S 1.0 proposed starting structures, and gives none of the values. r²SCAN relaxed them with quicker settings: a 2×2×2 k-mesh, a smearing of 0.2 eV, coarser grids, larger cores for a host's late metals, and plane waves that fade out around 390 eV. r²SCAN's energies are single points at those structures, on a 6×6×6 mesh (interpolated from a coarser one) with that cutoff at 450 eV and a search for lower electronic and magnetic states, and are extrapolated from a smearing of 0.1 eV to none. PBEsol, RPBE and optB86b-vdW gave single points on the coarse mesh, with spin only where r²SCAN has moments and with those structures stretched to each one's own lattice, and take r²SCAN's correction for the mesh.", "search": "The potential found 27 forms and tried 124 paths between them. r²SCAN then made 19 relaxations, screened the saddles that could matter by single points, and made 16 climbing-image elastic bands, from bent starts. No saddle's vibrations were calculated. The search allows one vacancy, within 5.3 Å of the guest, and at most one host atom on a wrong site, so it leaves out clusters of vacancies. This is diffusion through the perfect lattice, while in a real film grain boundaries are often much faster.", "definitions": "The migration barrier is the highest saddle of the lowest path found on which the guest can travel without end, over the defect's lowest form. The pair has to travel as a whole, so the vacancy must also get round the guest, or leave it and come back. A binding energy is positive where the two attract. The activation energies are the highest saddle over the lone guest on its site, with and without the cost of making the vacancy, and hold at low temperature while few guests are paired. But where a vacancy costs less than the binding energy, most guests on these sites are paired in equilibrium, so the one with equilibrium vacancies counts from the pair, and equals the migration barrier. Clusters aren't allowed for. A guest that prefers another sort of site has to pay that difference too. A removed host atom goes to a reservoir at either of two limits. Each is where the host meets that pure element (body-centred cubic W; diamond) or, if that comes first, where the other element's vacancies cost nothing. Each method has its own limits, which are named as in r²SCAN. These are outer bounds, which ignore antisites, the host's other compounds and any that the guest would form. A relaxation volume is by how much the defect would swell the crystal at a fixed shape (which the bulk modulus also assumes), and directions are on the conventional cell's three axes.", "known_errors": "Against measurements, the main method's activation energies with equilibrium vacancies, taken at a pure element's chemical potential or midway between the two and not at these records' narrower limits, were 51% off on average (2.25 eV, and at worst 101% too high, for Mo in MoSi₂) for 10 cases in TiC, ZrC, NbC, NiAl, MoSi₂, TiSi₂, CoSi₂ and TiN, and 9 were too high. That misses our mark for the values. The other functionals erred alike. The cell's size and the search's limits explain a part. The rest, which wasn't tested, is probably that real samples are off stoichiometry, and diffuse by clusters of defects or along boundaries. So diffusion in a real film may be many decades faster. The barrier wasn't checked apart from the other terms. In tests, a final mesh 1.6 times as dense moved 9 barriers by 0.01 eV on average (0.4% of their size, and 0.03 eV at most), and 21 vacancies' formation energies by 0.03 eV on average (1.4% of their size, and 0.13 eV at most). Cells of twice the size moved 14 barriers by 0.09 eV on average (3.0% of their size, and 0.39 eV at most), and 12 vacancies' formation energies by 0.07 eV on average (2.3% of their size, and 0.29 eV at most). VASP in our DFT code's place moved 7 barriers by 0.01 eV on average (0.3% of their size, and 0.02 eV at most), and 4 vacancies' formation energies by 0.01 eV on average (0.3% of their size, and 0.02 eV at most). The search can miss a lower path or form. Of 53 routes that a test searched again, twice as hard and with other potentials, 4 ended with a saddle or a resting form over 0.1 eV lower, and 2 with one that much higher, by up to 23% of the barrier. Binding energies are less sure in proportion. The denser mesh moved 7 of them by 0.03 eV on average (9% of their size, and 0.06 eV at most), and the larger cells moved 10 by 0.04 eV (10%, and 0.14 eV at most).", "host": {"name": "W₂C", "structure": "ε-Fe₂N type, a hexagonal metal with half its octahedral holes filled", "space_group": "P-31m (162)", "r²SCAN lattice constants, Å": [5.226, 5.226, 4.745], "r²SCAN bulk modulus, GPa": 352, "supercell": "108 sites, at least 11.48 Å from their images", "formation energy, eV per atom": {"r²SCAN": -0.03, "PBEsol": -0.08, "RPBE": -0.05, "optB86b-vdW": -0.07}, "r²SCAN mean Bader charges, e": {"W": 0.89, "C": -1.78}, "r²SCAN chemical potentials, in eV from the pure elements'": {"W-rich": {"W": 0.0, "C": -0.08}, "C-rich": {"W": -0.04, "C": 0.0}}}, "values": {"migration barrier, eV": {"r²SCAN": 3.39, "PBEsol": 3.23, "RPBE": 3.29, "optB86b-vdW": 3.16}, "vacancy's formation energy, eV": {"against pure W": {"r²SCAN": 1.42, "PBEsol": 1.89, "RPBE": 1.39, "optB86b-vdW": 1.72}, "W-rich": {"r²SCAN": 1.42, "PBEsol": 1.87, "RPBE": 1.37, "optB86b-vdW": 1.7}, "C-rich": {"r²SCAN": 1.38, "PBEsol": 1.76, "RPBE": 1.31, "optB86b-vdW": 1.62}}, "activation energy with equilibrium vacancies, eV": {"W-rich": {"r²SCAN": 4.1, "PBEsol": 4.55, "RPBE": 4.03, "optB86b-vdW": 4.29}, "C-rich": {"r²SCAN": 4.06, "PBEsol": 4.44, "RPBE": 3.98, "optB86b-vdW": 4.21}}, "binding energy of the lowest pair, eV": {"r²SCAN": 0.71, "PBEsol": 0.55, "RPBE": 0.62, "optB86b-vdW": 0.57}, "activation energy at a fixed concentration of vacancies, eV": {"r²SCAN": 2.68, "PBEsol": 2.68, "RPBE": 2.67, "optB86b-vdW": 2.59}, "r²SCAN binding energy of a pair 5.17 Å apart, partly with the quicker settings, eV": 0.01, "the path's highest hop that moves the guest": {"in which": "an atom of W moves 2.81 Å and the guest moves 1.25 Å", "its top over the lowest pair, eV": {"r²SCAN": 2.48, "PBEsol": 2.54, "RPBE": 2.45, "optB86b-vdW": 2.42}}, "directions": "That barrier is for travel along [0 0 1] or any equivalent. A vacancy that goes further than 5.3 Å from the guest wasn't tried, and might open more directions at that barrier.", "migration barrier in all three dimensions (an upper bound), eV": {"r²SCAN": 3.49, "PBEsol": 3.36, "RPBE": 3.35, "optB86b-vdW": 3.3}, "agreement": "r²SCAN, PBEsol, RPBE and optB86b-vdW put the migration barrier from 3.16 to 3.39 eV, a spread of 7% of r²SCAN's value."}, "rates": {"about": "Each is log₁₀ of a rate in s⁻¹, as ν exp(−E/kT) with that functional's energy. ν is 2.6 THz, the frequency in a sine-shaped well of the limiting hop's r²SCAN height, length and mass. That leaves out the entropy and the number of equivalent hops, which can add two or more decades, and an error of 0.1 eV is 0.75 decades at 400 °C.", "one pair's passages over the highest saddle": {"100 °C": {"r²SCAN": -33.3, "PBEsol": -31.2, "RPBE": -32.0, "optB86b-vdW": -30.3}, "400 °C": {"r²SCAN": -12.9, "PBEsol": -11.7, "RPBE": -12.2, "optB86b-vdW": -11.2}, "800 °C": {"r²SCAN": -3.5, "PBEsol": -2.7, "RPBE": -3.0, "optB86b-vdW": -2.4}}}, "the lowest form, in r²SCAN": {"form": "The guest lies off the sites, 1.52 Å from the nearest. Empty sites: W (1.5 Å from the guest), W (1.5 Å from the guest).", "guest's nearest atoms' distances, Å": {"C": [2.03], "W": [2.63, 2.63]}, "guest's Bader charge, e": -0.44, "guest's Bader volume, Å³": 19.8, "guest's moment, μB": 0.0, "relaxation volume, Å³": 1.1, "atoms around the guest (x y z from it, Å)": "C -1.76 -1.01 0.00; W 2.01 -0.99 -1.37; W 0.15 2.24 1.37; C 0.93 0.58 2.42; C 0.96 0.52 -2.43; W -2.62 0.52 1.09; W -0.86 -2.53 -1.09; W 2.62 0.58 1.18; W 1.81 1.98 -1.19; C 0.88 -2.45 2.31; C -1.69 1.99 -2.31"}, "the highest saddle, in r²SCAN": {"on a hop in which": "an atom of W moves 3.12 Å", "that atom's nearest atoms' distances, Å": {"C": [2.05, 2.08, 2.29, 2.63], "W": [2.63]}, "guest's nearest atoms' distances, Å": {"C": [2.31, 2.32, 2.4], "W": [2.67, 2.76, 2.76, 2.79, 2.8, 2.8]}, "guest's Bader charge, e": -0.47, "guest's Bader volume, Å³": 16.8, "guest's moment, μB": 0.0, "relaxation volume, Å³": -0.2, "atoms around the guest (x y z from it, Å)": "C 1.63 -0.32 -1.61; C -1.07 1.21 -1.66; C -1.23 -1.97 0.62; W 0.82 1.39 2.13; W -1.99 -0.45 1.86; W 0.60 -1.87 1.94; W 2.50 1.19 -0.39; W -0.22 2.76 -0.39; W -2.05 -1.48 -1.20; W 0.73 1.24 -2.72; W 2.49 -1.83 -0.41; W -2.81 1.26 -0.54; C 1.58 2.73 0.73; W 0.68 -1.76 -2.74; C -1.07 1.14 3.07; W -0.11 -3.47 -0.32; C 1.54 -0.33 3.11"}, "path": {"about": "Energies here are r²SCAN's with the quicker settings, over form A, which is the lowest with the final ones. These hops can be repeated without end, and each round advances the guest by 4.75 Å along [0 0 1] on average.", "forms": {"A": {"energy, eV": 0.0, "form": "The guest lies off the sites, 1.52 Å from the nearest. Empty sites: W (1.5 Å from the guest), W (1.5 Å from the guest)."}, "B": {"energy, eV": 0.76, "form": "The guest is on a site of W, 0.4 Å from its centre. Empty site: W (3.2 Å from the guest)."}, "C": {"energy, eV": 0.87, "form": "The guest is on a site of W, 0.4 Å from its centre. Empty site: W (3.2 Å from the guest)."}}, "hops": [{"from": "A", "to": "B", "in which": "an atom of W moves 2.81 Å and the guest moves 1.25 Å", "top, eV": 2.44}, {"from": "B", "to": "C", "in which": "an atom of W moves 3.12 Å", "top, eV": 3.35}, {"from": "C", "to": "C", "in which": "the guest moves 3.49 Å", "top, eV": 1.29}, {"from": "C", "to": "B", "in which": "an atom of W moves 3.12 Å", "top, eV": 3.35}, {"from": "B", "to": "A", "in which": "an atom of W moves 2.81 Å and the guest moves 1.25 Å", "top, eV": 2.44}]}, "run_times": ["r²SCAN relaxation of the perfect supercell, in our DFT code (108 atoms): 67 s on 16 vCPUs (AMD EPYC).", "r²SCAN single points at the full cutoff, on the fine mesh with a search for lower electronic states, and on the coarse mesh, in our DFT code, 8 runs (107 to 108 atoms): 309 to 878 s each on 32 vCPUs (AMD EPYC, Intel Xeon).", "single points in PBEsol, RPBE, optB86b-vdW, in our DFT code, 4 runs (107 to 108 atoms): 104 to 866 s each on 8 vCPUs (AMD EPYC, AMD EPYC 9755, Intel Xeon).", "relaxations of a reference crystal or molecule in each functional, in our DFT code, 8 runs (1 to 9 atoms): 5 to 50 s each on 8 vCPUs (AMD EPYC, Intel Xeon).", "a search for forms and paths with the learned potential PET-OMat-S 1.0, which only proposes structures (107 atoms): 1,860 s on 8 vCPUs (Intel Xeon).", "a stretch of the search for the lowest path, which is many r²SCAN relaxations and elastic bands, in our DFT code, 5 runs (107 atoms): 4 to 3,322 s each on 16 vCPUs (AMD EPYC, Intel Xeon).", "a search for single sites' forms with the learned potential PET-OMat-S 1.0, which only proposes structures, 2 runs (107 to 108 atoms): 87 to 412 s each on 4 vCPUs (AMD EPYC).", "r²SCAN relaxations of one site, in our DFT code, 2 runs (107 to 108 atoms): 234 to 577 s each on 8 vCPUs (AMD EPYC, Intel Xeon)."]}